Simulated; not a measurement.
{"material": "amorphous SiO₂/largely crystalline HfO₂ with an oxide layer of 75% Sc and 25% V", "family": "dipole layers between amorphous silica and largely crystalline hafnia", "design": {"dopant": "V", "codopant": "Sc", "share": 75}, "added_cations_1e14_per_cm2": {"Sc": 5.44, "V": 1.81}, "method": "Learned potentials made this structure. NEP89 quenched the two films, and PET-MAD relaxed them, and then, with every mass set to 25 u, melted the middle of the stack at 5000 K, held it at 3200 K for 4.5 ps, cooled it to 1400 K in 9 ps and then to 100 K, and relaxed it. r²SCAN at 500 eV (PAW, Γ point, dipole correction) then relaxed it for up to 12 steps, towards 0.12 eV/Å. Atoms tagged 0 stayed where the potentials put them, and those tagged 2 moved as one body. The undoped stacks' and crystalline oxides' values were calculated beforehand in the DFT code, with the same PAW files. A threshold shift is the vacuum step of a blank, which is the same stack with a layer of HfO₂, less this stack's.", "check_against_measurements": "This method missed its check: for six elements, differences between mean shifts were 0.32 V off, where 0.25 was allowed and predicting no change gives 0.44. That supports a large change's direction, and not its size. The other quantities are unchecked. Measured with Sc alone, in other stacks: −0.05 V for a whole film of its oxide, with fixed charge taken out (Adachi et al., ECS Transactions 11(4), 157, 2007). No measured shift was compared for V.", "limits": "There is no silicon channel, gate metal or fixed charge, and the layer was put at the interface by hand. The potentials have no explicit long-range electrostatics. PET-MAD's energies favour large dipoles more than r²SCAN's do, so it probably exaggerates differences between layers. The slab's free faces can set its gap. The melt's height is fixed by an assumed volume for each oxide, which the added thickness mostly repeats.", "note": "This is one small glass. Its step scatters from glass to glass by 0.6 to 1.2 V, depending on the layer, so only the mean of many is a prediction. A state's shares are as the DFT code divides it among the atoms, and another division would give other shares.", "zero_of_the_shifts": "The blank only adds HfO₂ to HfO₂, which should shift nothing, yet its vacuum step lies 0.26 ± 0.05 V from that of the stack with no layer, for an unknown cause. So the zero of these shifts is unsure by about that much, and those from the blank were mostly more negative than the measured ones. This layer's mean shift is negative from the blank and positive from the stack with no layer, so the calculation doesn't show which way it moves a threshold.", "threshold_shift_of_all_cells_V": {"mean": -0.195, "standard_error": 0.083, "cells": 126, "mean_from_the_stack_with_no_layer": 0.074}, "r2SCAN": {"vacuum_step_hafnia_less_silica_eV": -0.633, "slab_gap_eV": 2.06, "highest_filled_state_shares": {"O": 0.95, "Si": 0.0, "Hf": 0.05, "Sc": 0.0, "V": 0.0}, "lowest_empty_state_shares": {"O": 0.28, "Si": 0.0, "Hf": 0.02, "Sc": 0.01, "V": 0.69}, "threshold_shift_V": -1.189, "largest_force_left_eV_per_angstrom": 0.074, "dopants": {"Sc": {"effective_coordination_number": 4.58, "oxygen_bond_angstrom": 2.057, "share_of_its_oxygens_on_Si": 0.35, "share_of_its_oxygens_on_Hf": 0.57}, "V": {"effective_coordination_number": 3.71, "oxygen_bond_angstrom": 1.706, "share_of_its_oxygens_on_Si": 0.25, "share_of_its_oxygens_on_Hf": 0.38}}, "Si_O_Si_bridges": 43, "oxygens_on_one_Si": 10, "O_O_bonds": 0}, "structure_from_the_learned_potentials": {"cell_angstrom": [10.5, 10.5, 29.0], "elements": "O O Si O O O O O O Si Si Si Si O O Si O Si O O O Si Si O O Si O O Si O O O O Si O Si Si O O Si O O O O O O O O Si O O O Si O O O O Si Si Si Si O Si Si O O O O O Si O O Hf O O Hf O Hf Hf O O O Hf Hf O O Hf O Hf O Hf O O O Hf O Hf O O O O O Hf O O O O O O O O O O O O O O O O Hf O O Hf Hf O O O Hf O O Hf Hf O O O Hf O O Hf Hf O Hf Hf Hf O O O Sc Sc O O O O O V O O Sc O O Sc O V Sc O Sc", "tags": "1100100101001000111011101110101010011110011010010110010101100001001110102121212121212111222222121111122122221112111121111112112222112222122121221111111111111111111111", "positions_angstrom": [[0.85, 3.095, 13.208], [4.48, 8.105, 9.977], [0.344, 5.976, 6.222], [9.718, 9.804, 5.411], [7.012, 3.85, 10.329], [4.152, 6.838, 7.909], [7.251, 0.693, 5.295], [8.837, 3.013, 12.173], [0.529, 8.757, 7.53], [8.214, 9.414, 10.581], [0.458, 9.596, 8.902], [3.5, 6.407, 6.482], [7.768, 4.151, 11.743], [6.832, 5.11, 6.772], [0.654, 3.058, 7.954], [5.507, 4.121, 6.641], [7.054, 10.213, 9.786], [1.077, 7.426, 10.636], [7.908, 5.835, 9.057], [6.113, 8.684, 7.915], [2.52, 2.201, 9.52], [5.476, 4.001, 9.744], [8.817, 6.495, 10.196], [4.323, 5.068, 6.025], [0.379, 7.595, 12.063], [2.154, 4.097, 13.165], [4.938, 9.776, 12.793], [5.189, 3.599, 8.149], [0.96, 2.063, 9.189], [5.562, 2.706, 5.769], [5.374, 1.818, 13.259], [8.28, 10.356, 7.498], [8.139, 9.873, 12.15], [6.818, 10.139, 8.182], [4.544, 0.043, 5.379], [3.254, 2.513, 10.918], [4.266, 0.709, 12.994], [4.865, 5.444, 10.175], [9.596, 9.613, 9.819], [5.759, 1.071, 5.932], [3.595, 9.379, 7.529], [6.794, 4.394, 12.961], [8.74, 5.527, 11.537], [9.48, 6.137, 7.152], [3.279, 0.68, 14.394], [8.721, 3.647, 7.503], [3.735, 7.748, 5.52], [1.485, 8.843, 9.898], [0.486, 8.895, 5.895], [0.226, 2.25, 10.64], [10.356, 6.705, 9.752], [1.92, 6.02, 6.7], [4.563, 8.34, 8.333], [10.131, 0.892, 12.922], [1.916, 9.595, 5.451], [4.774, 2.808, 10.563], [0.292, 7.362, 5.326], [4.038, 6.72, 10.809], [9.106, 10.274, 13.403], [8.717, 0.44, 6.027], [3.476, 9.358, 5.901], [0.119, 4.393, 5.744], [10.071, 3.192, 6.738], [10.298, 2.346, 12.211], [9.642, 1.796, 6.025], [0.574, 0.648, 8.526], [3.557, 4.048, 14.05], [4.242, 6.71, 12.438], [3.183, 1.209, 11.877], [8.234, 5.179, 7.64], [8.005, 7.812, 10.676], [5.866, 0.78, 7.528], [6.59, 5.97, 22.178], [9.283, 3.091, 18.668], [4.841, 7.083, 21.887], [8.171, 10.115, 19.529], [6.589, 4.597, 23.65], [5.312, 7.958, 19.867], [1.343, 3.306, 23.278], [5.651, 5.376, 15.197], [3.092, 4.597, 23.649], [6.655, 0.812, 20.075], [8.341, 8.556, 23.274], [10.236, 2.174, 17.22], [1.344, 9.811, 21.691], [1.617, 5.5, 13.817], [4.837, 4.614, 19.538], [9.398, 8.92, 18.314], [3.09, 5.97, 22.176], [3.09, 9.847, 23.65], [10.091, 0.723, 22.174], [10.091, 4.599, 23.651], [3.091, 2.156, 23.705], [6.591, 7.406, 23.703], [1.339, 10.18, 19.475], [1.342, 4.561, 21.694], [9.335, 9.177, 16.233], [3.616, 4.769, 17.84], [3.074, 0.346, 20.081], [4.992, 7.915, 15.01], [1.569, 8.273, 18.797], [8.339, 4.561, 21.695], [8.341, 3.306, 23.278], [5.062, 9.626, 18.647], [10.091, 2.158, 23.702], [3.09, 7.406, 23.701], [4.841, 1.834, 21.888], [10.091, 7.409, 23.702], [5.612, 10.396, 15.673], [7.444, 8.239, 16.255], [2.646, 6.555, 15.95], [8.339, 9.811, 21.69], [7.803, 0.536, 17.421], [8.782, 2.45, 15.749], [3.321, 9.471, 16.582], [9.748, 8.979, 14.132], [8.34, 7.085, 21.886], [3.477, 6.304, 19.99], [6.353, 6.024, 20.082], [2.698, 2.984, 17.829], [1.04, 5.725, 17.856], [3.757, 2.865, 19.529], [0.753, 5.63, 15.749], [6.591, 0.72, 22.178], [8.49, 5.838, 17.748], [10.371, 0.306, 16.487], [10.09, 9.849, 23.644], [1.342, 8.556, 23.274], [4.841, 9.808, 21.693], [1.342, 1.838, 21.887], [8.219, 4.589, 19.368], [10.039, 6.989, 18.434], [4.842, 4.559, 21.692], [6.592, 2.156, 23.704], [6.592, 9.847, 23.649], [4.842, 8.554, 23.276], [6.237, 2.464, 15.874], [8.341, 1.837, 21.886], [3.091, 0.72, 22.178], [2.8, 6.733, 18.056], [1.341, 7.086, 21.886], [4.018, 6.275, 14.408], [10.09, 5.971, 22.178], [4.842, 3.305, 23.276], [4.859, 7.16, 18.027], [1.082, 3.542, 16.487], [10.434, 7.49, 16.356], [7.487, 6.28, 15.473], [6.3, 8.978, 13.929], [9.776, 5.93, 20.062], [2.424, 6.539, 10.578], [3.956, 1.597, 17.181], [7.159, 8.454, 19.726], [9.427, 5.694, 14.794], [7.495, 1.39, 15.932], [2.626, 3.851, 11.624], [1.354, 1.531, 18.359], [4.823, 1.024, 19.32], [7.962, 0.143, 14.572], [7.517, 7.342, 13.744], [9.412, 6.973, 13.223], [10.031, 0.357, 20.048], [3.96, 0.318, 15.93], [5.564, 3.511, 14.184], [6.464, 3.664, 19.02], [5.535, 8.642, 16.875]]}, "structure_after_r2SCAN": {"cell_angstrom": [10.5, 10.5, 29.0], "elements": "O O Si O O O O O O Si Si Si Si O O Si O Si O O O Si Si O O Si O O Si O O O O Si O Si Si O O Si O O O O O O O O Si O O O Si O O O O Si Si Si Si O Si Si O O O O O Si O O Hf O O Hf O Hf Hf O O O Hf Hf O O Hf O Hf O Hf O O O Hf O Hf O O O O O Hf O O O O O O O O O O O O O O O O Hf O O Hf Hf O O O Hf O O Hf Hf O O O Hf O O Hf Hf O Hf Hf Hf O O O Sc Sc O O O O O V O O Sc O O Sc O V Sc O Sc", "tags": "1100100101001000111011101110101010011110011010010110010101100001001110102121212121212111222222121111122122221112111121111112112222112222122121221111111111111111111111", "positions_angstrom": [[0.838, 3.082, 13.166], [4.475, 8.113, 9.967], [0.344, 5.976, 6.222], [9.718, 9.804, 5.411], [7.041, 3.843, 10.254], [4.152, 6.838, 7.909], [7.251, 0.693, 5.295], [8.842, 2.991, 12.079], [0.529, 8.757, 7.53], [8.206, 9.415, 10.552], [0.458, 9.596, 8.902], [3.5, 6.407, 6.482], [7.774, 4.136, 11.683], [6.832, 5.11, 6.772], [0.654, 3.058, 7.954], [5.507, 4.121, 6.641], [7.034, 10.21, 9.778], [1.08, 7.41, 10.597], [7.89, 5.876, 9.031], [6.113, 8.684, 7.915], [2.569, 2.227, 9.426], [5.488, 4.006, 9.729], [8.83, 6.495, 10.166], [4.323, 5.068, 6.025], [0.379, 7.566, 12.016], [2.123, 4.098, 13.101], [4.967, 9.775, 12.654], [5.189, 3.599, 8.149], [1.001, 2.059, 9.162], [5.562, 2.706, 5.769], [5.268, 1.819, 13.237], [8.28, 10.356, 7.498], [8.1, 9.918, 12.088], [6.818, 10.139, 8.182], [4.544, 0.043, 5.379], [3.272, 2.506, 10.849], [4.226, 0.667, 12.876], [4.886, 5.452, 10.152], [9.585, 9.614, 9.791], [5.759, 1.071, 5.932], [3.595, 9.379, 7.529], [6.782, 4.35, 12.888], [8.743, 5.508, 11.484], [9.48, 6.137, 7.152], [3.156, 0.55, 14.197], [8.721, 3.647, 7.503], [3.735, 7.748, 5.52], [1.484, 8.846, 9.895], [0.486, 8.895, 5.895], [0.289, 2.248, 10.613], [10.36, 6.699, 9.7], [1.92, 6.02, 6.7], [4.563, 8.34, 8.333], [10.12, 0.889, 12.867], [1.916, 9.595, 5.451], [4.804, 2.817, 10.561], [0.292, 7.362, 5.326], [4.027, 6.714, 10.765], [9.056, 10.309, 13.334], [8.717, 0.44, 6.027], [3.476, 9.358, 5.901], [0.119, 4.393, 5.744], [10.071, 3.192, 6.738], [10.305, 2.337, 12.159], [9.642, 1.796, 6.025], [0.574, 0.648, 8.526], [3.483, 4.048, 14.035], [4.21, 6.708, 12.385], [3.175, 1.157, 11.728], [8.234, 5.179, 7.64], [8.047, 7.809, 10.704], [5.866, 0.78, 7.528], [6.383, 6.079, 21.978], [9.096, 3.216, 18.48], [4.634, 7.193, 21.687], [7.976, 10.206, 19.354], [6.382, 4.706, 23.45], [5.1, 8.062, 19.7], [1.135, 3.416, 23.078], [5.59, 5.412, 15.095], [2.885, 4.707, 23.449], [6.461, 0.914, 19.881], [8.134, 8.666, 23.074], [10.075, 2.286, 17.061], [1.136, 9.921, 21.491], [1.564, 5.513, 13.687], [4.659, 4.73, 19.325], [9.204, 8.983, 18.164], [2.883, 6.079, 21.975], [2.883, 9.956, 23.45], [9.884, 0.833, 21.974], [9.884, 4.709, 23.45], [2.884, 2.266, 23.504], [6.384, 7.516, 23.503], [1.133, 10.301, 19.282], [1.135, 4.67, 21.494], [9.202, 9.26, 16.097], [3.442, 4.876, 17.642], [2.867, 0.45, 19.885], [4.881, 7.959, 14.908], [1.366, 8.383, 18.622], [8.132, 4.671, 21.495], [8.134, 3.415, 23.077], [4.853, 9.721, 18.473], [9.884, 2.268, 23.502], [2.883, 7.515, 23.5], [4.634, 1.944, 21.687], [9.884, 7.519, 23.502], [5.488, 10.45, 15.551], [7.312, 8.327, 16.064], [2.508, 6.644, 15.796], [8.132, 9.92, 21.49], [7.629, 0.593, 17.3], [8.605, 2.49, 15.597], [3.182, 9.469, 16.443], [9.688, 8.999, 14.027], [8.133, 7.195, 21.686], [3.279, 6.413, 19.803], [6.163, 6.125, 19.895], [2.549, 3.079, 17.626], [0.893, 5.817, 17.698], [3.607, 2.958, 19.307], [0.654, 5.68, 15.598], [6.383, 0.83, 21.977], [8.306, 5.926, 17.536], [10.239, 0.384, 16.414], [9.883, 9.959, 23.443], [1.135, 8.666, 23.074], [4.633, 9.917, 21.493], [1.135, 1.947, 21.687], [8.017, 4.693, 19.183], [9.877, 7.072, 18.252], [4.635, 4.668, 21.492], [6.385, 2.266, 23.503], [6.384, 9.957, 23.449], [4.634, 8.663, 23.076], [6.071, 2.512, 15.827], [8.134, 1.947, 21.686], [2.883, 0.83, 21.978], [2.621, 6.867, 17.878], [1.133, 7.196, 21.685], [3.94, 6.314, 14.34], [9.883, 6.081, 21.978], [4.635, 3.415, 23.076], [4.69, 7.242, 17.866], [0.91, 3.642, 16.294], [10.265, 7.55, 16.198], [7.428, 6.294, 15.411], [6.265, 8.967, 13.868], [9.573, 6.028, 19.869], [2.422, 6.518, 10.501], [3.736, 1.643, 16.956], [6.938, 8.554, 19.515], [9.341, 5.711, 14.643], [7.317, 1.43, 15.817], [2.631, 3.82, 11.579], [1.18, 1.692, 18.212], [4.628, 1.113, 19.134], [7.914, 0.158, 14.501], [7.431, 7.338, 13.639], [9.32, 7.024, 13.119], [9.83, 0.479, 19.844], [3.806, 0.312, 15.767], [5.485, 3.542, 14.105], [6.278, 3.786, 18.781], [5.432, 8.708, 16.759]]}, "run_times": ["melt and quench of 2 cells with the learned potential PET-MAD, 64 runs (166 atoms): 2,687 to 6,491 s each on 4 vCPUs (AMD EPYC, Intel Xeon).", "r²SCAN relaxation, 128 runs (166 atoms): 112 to 1,077 s each on 16 vCPUs (AMD EPYC, Intel Xeon).", "HSE06 single point, 4 runs (166 atoms): 555 to 1,062 s each on 16 vCPUs (AMD EPYC, Intel Xeon)."]}